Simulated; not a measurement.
{"what": "The passage of one Hf atom through monolayer 1H-NbS₂ with two S vacancies, one in each face and as close as they can be.", "series": ["Metals through monolayer 1H-NbS₂ with two S vacancies, one in each face and as close as they can be (the metal changes)", "Hf through openings in monolayer 1H-NbS₂ (the opening changes)", "Hf through sheets with two chalcogen vacancies, one in each face and as close as they can be (the sheet changes)"], "method": "Plane-wave PAW DFT in our DFT code, with a smooth cutoff about 330 eV, Gaussian smearing of 0.1 eV, a dipole correction and a search for lower electronic states at each minimum and top. Structures, and every value that names no other method, are from rev-vdW-DF2 on a shifted 2×2 k-mesh, at its own lattice constant. The values of r²SCAN+rVV10, RPBE are single points at those structures, and not their own minima or saddles. RPBE has no dispersion. In our tests r²SCAN+rVV10 made cells of this sheet magnetic with no guest, which is probably false and makes that method's values noisy. Each value under energies includes the change that rev-vdW-DF2 gave on a shifted 4×4 k-mesh. The periodic cell is neutral, with one guest, and the sheet free-standing, with no substrate, metal film or field. Energies are static, with no zero-point or thermal terms, and with collinear spin and no spin–orbit coupling.", "search": "The learned potential PET-MAD-S 1.6 proposed the structures: it dropped the atom on up to ten spots of each face (or of one, where they're alike) and put it at 16 random places in the sheet, all within 2.5 Å of the defect's middle, and relaxed 14 ways through, of which 3 had their minima relaxed in DFT. The minima and tops given here were then relaxed in rev-vdW-DF2, with every atom free and the cell fixed, the tops by a climbing elastic band. The atom was also dropped into the widest channel in rev-vdW-DF2 itself. The path is the lowest over all those hops, which may be joined through copies by symmetry. Hops that looked far lower than the highest weren't climbed. No path was tried on which the atom stays behind in place of one of the sheet's, so a lower route may exist.", "lab_check": "The barriers are unchecked, as we found no measured one for a metal's passage through a known opening. Against related measurements, mostly on supported sheets or bulk crystals, r²SCAN+rVV10 missed two of our marks. Taking a top under the free atom's energy plus 0.3 eV as passable, it gave 4 of 5 reported outcomes (3 of them inferred with DFT's help), but not the only one that was blocked, Au at bilayer silica. For K on graphene it gave a binding 46% (0.46 eV) stronger, and a height just over 7% lower, than those on graphite, against marks of 25% and 7%. It met our marks on 6 bond lengths in graphene's holes (1.2% off on average; 4 are EXAFS fits of N-doped carbon powders) and on adatoms' sites and magnetism (5 of 6 right, but not Co's site).", "known_errors": "The search can miss a lower path or minimum. A second one, with other random starts and twice the effort, moved 5 of 58 random cases' barriers by over 0.1 eV: one down by 0.4 eV (53%), and four up by 8 to 14%. Another learned potential led DFT to a barrier over 0.1 eV lower in 2 of 27 (by 4 to 5%), and to such a deeper minimum in 1 of 28 (by 7% of its binding). Cells about twice as large moved 10 barriers by 0.05 eV on average (1.5% of their mean, but 45% of the smallest), and their binding energies by up to 7%, though the cases that depend most on the k-mesh weren't among them. In 4 cases VASP, on the same structures, differed by up to 0.02 eV in the barrier (at most 8%) and up to 0.13 eV in the binding energy (29% of that one).", "definitions": "A minimum counts if the guest has pulled none of the sheet's atoms from its place and lies within 3.3 Å of the defect's axis, or else only where no other was found. A landing is the lowest such one that an atom dropped from that side relaxed into, which can lie within the sheet, or at which the proposed paths stopped at over 2.1 Å from the middle on that side, if the way from there has the same top. A barrier is the path's top over that landing, so it leaves out the energy to get away again afterwards. The binding energy is the free atom's and the empty sheet's, less that of the deepest minimum that counts, which needn't lie on the path. A height is over the sheet's middle plane, as that lies about the atom. The solid metal is hcp Hf.", "empty_sheet": {"cell": "Nb16S30", "unstrained_lattice_constant_A": 3.332, "faces_are_alike": true, "widest_straight_channel_radius_to_the_nuclei_A": 1.89, "cell_moment_muB": {"rev-vdW-DF2": 0.0, "r²SCAN+rVV10": 1.86, "RPBE": 0.59}, "work_function_of_the_upper_face_eV": 6.1, "about": "This is the lowest form that was found from starts near the plain cut. One whose atoms have hopped to other sites could be lower.", "largest_move_as_the_opening_relaxed_A": 0.08}, "free_atom_moment_muB": {"rev-vdW-DF2": 2.0, "r²SCAN+rVV10": 2.0, "RPBE": 2.0}, "energies": {"barrier_from_above_eV": {"rev-vdW-DF2": 1.66, "r²SCAN+rVV10": 1.74, "RPBE": 1.55}, "binding_energy_eV": {"rev-vdW-DF2": 7.27, "r²SCAN+rVV10": 7.37, "RPBE": 6.5}, "top_over_the_free_atom_eV": {"rev-vdW-DF2": -5.61, "r²SCAN+rVV10": -5.63, "RPBE": -4.94}, "deepest_minimum_over_the_solid_metal_eV": {"rev-vdW-DF2": -0.79}, "top_over_the_solid_metal_eV": {"rev-vdW-DF2": 0.87}, "deepest_minimum_over_an_adatom_on_the_perfect_sheet_eV": {"rev-vdW-DF2": 0.45, "r²SCAN+rVV10": 0.15, "RPBE": 0.38}, "top_over_an_adatom_on_the_perfect_sheet_eV": {"rev-vdW-DF2": 2.11, "r²SCAN+rVV10": 1.9, "RPBE": 1.94}}, "agreement": {"barrier_from_above": "The 3 functionals span 0.19 eV (11% of rev-vdW-DF2's value), and agree on the sign.", "binding_energy": "The 3 functionals span 0.87 eV (12% of rev-vdW-DF2's value), and agree on the sign.", "top_over_the_free_atom": "The 3 functionals span 0.69 eV (12% of rev-vdW-DF2's value), and agree on the sign."}, "rates": {"about": "log₁₀ of the passages a second of an atom at the upper landing, by Arrhenius's law with an assumed, and not calculated, attempt frequency of 10¹³ per second. It leaves out getting away on the far side, and the atom's leaving by easier ways.", "at_100_C": {"rev-vdW-DF2": -9.4, "r²SCAN+rVV10": -10.5, "RPBE": -7.9, "spread_in_decades": 2.6}, "at_400_C": {"rev-vdW-DF2": 0.6, "r²SCAN+rVV10": 0.0, "RPBE": 1.4, "spread_in_decades": 1.4}}, "landing_from_above": {"height_A": 2.16, "nearest_neighbours_A": {"S": [2.41, 2.42], "Nb": [2.78, 2.79, 3.36]}, "guest_hirshfeld_moment_muB": 0.0, "guest_bader_charge_e": 1.13, "largest_move_of_a_sheet_atom_A": 0.12, "cell_moment_muB": {"rev-vdW-DF2": 0.0, "r²SCAN+rVV10": 1.84, "RPBE": 1.0}, "work_function_of_the_upper_face_eV": 5.4}, "top_of_the_path": {"height_A": -1.48, "nearest_neighbours_A": {"S": [2.42, 2.43], "Nb": [2.93, 3.08, 3.23, 3.47]}, "guest_hirshfeld_moment_muB": 0.0, "guest_bader_charge_e": 1.21, "sheet_bonds_opened": ["Nb–S from 2.54 to 4.23 Å", "Nb–S from 2.43 to 3.72 Å"], "sheet_bonds_made": ["Nb–S from 4.16 to 2.57 Å"], "largest_move_of_a_sheet_atom_A": 1.56, "cell_moment_muB": {"rev-vdW-DF2": 0.0, "r²SCAN+rVV10": 0.22, "RPBE": 0.0}, "work_function_of_the_upper_face_eV": 5.89, "energy_of_bending_the_sheet_alone_eV": 2.68}, "lower_minimum_with_an_atom_of_the_sheet_out_of_its_place": {"under_the_deepest_that_counts_eV": 0.11, "height_A": -0.97, "from_the_axis_A": 1.87, "nearest_neighbours_A": {"S": [2.36, 2.5, 2.56, 2.6, 2.77], "Nb": [2.88, 3.02, 3.22, 3.38]}, "sheet_bonds_opened": ["Nb–S from 2.54 to 5.10 Å", "Nb–S from 2.43 to 4.29 Å", "Nb–S from 2.49 to 3.47 Å"], "sheet_bonds_made": ["Nb–S from 5.22 to 2.51 Å", "Nb–S from 4.16 to 2.50 Å", "Nb–S from 4.09 to 2.40 Å"]}, "path": {"about": "From above to below, in rev-vdW-DF2, without the finer mesh. Energies count from the landing from above, and the images' include the smearing's entropy.", "steps": [{"minimum_eV": 0.0, "height_A": 2.16, "nearest_neighbours_A": {"S": [2.41, 2.42], "Nb": [2.78, 2.79, 3.36]}}, {"hop": "climbed", "top_eV": 1.66, "images_height_A": [2.16, 2.17, 1.91, 1.77, 1.47, 0.59, -0.01, -0.7, -0.97], "images_eV": [0.01, 0.44, 0.79, 1.21, 0.87, 1.68, 1.52, 0.19, -0.1], "images_cell_moment_muB": [0, 0, 0, 0, 0, 0, 0, 0, 0], "its_dips_relaxed": [{"minimum_eV": 0.8, "height_A": 1.52, "nearest_neighbours_A": {"S": [2.45, 2.49, 2.5, 2.58], "Nb": [2.8, 3.01, 3.29, 3.55]}}]}, {"minimum_eV": -0.11, "height_A": -0.97, "nearest_neighbours_A": {"S": [2.36, 2.5, 2.56, 2.6, 2.77], "Nb": [2.88, 3.02, 3.22, 3.38]}}, {"hop": "climbed", "top_eV": 0.97, "images_height_A": [-0.97, -0.9, -0.78, -0.76, -0.93, -1.0], "images_eV": [-0.1, 0.06, 0.15, 0.4, 0.98, 0.7], "images_cell_moment_muB": [0, 0, 0, 0, 0, 0]}, {"minimum_eV": 0.69, "height_A": -1.0, "nearest_neighbours_A": {"S": [2.4, 2.46, 2.53], "Nb": [3.09, 3.15, 3.16, 3.4]}}, {"hop": "climbed", "top_eV": 1.68, "images_height_A": [-1.0, -1.1, -1.48, -1.72, -1.82, -1.87, -2.06, -2.16], "images_eV": [0.7, 0.93, 1.69, 1.33, 0.92, 0.35, 0.16, 0.0], "images_cell_moment_muB": [0, 0, 0, 0, 0, 0, 0, 0]}, {"minimum_eV": 0.0, "height_A": -2.16, "nearest_neighbours_A": {"S": [2.41, 2.42], "Nb": [2.78, 2.79, 3.36]}}], "crosses_this_far_from_the_axis_A": 1.3, "higher_paths_tops_eV": [2.2, 2.46]}, "structures": {"about": "Cartesian positions in Å, from rev-vdW-DF2, of the guest and of 24 of the sheet's atoms about its way.", "cell": [[13.329, 0.0, 0.0], [-6.664, 11.543, 0.0], [0.0, 0.0, 17.0]], "empty": ["Nb -1.64 0.95 0.00", "S -1.66 2.81 1.55", "S -1.66 2.81 -1.55", "Nb 1.71 -4.84 0.00", "Nb 0.00 -1.89 0.00", "S 1.60 -2.84 1.55", "S 1.60 -2.84 -1.55", "Nb 1.64 0.94 0.00", "S 3.26 0.03 1.55", "S 3.26 0.03 -1.55", "Nb -0.01 3.82 0.00", "S 1.65 2.81 1.55", "S 1.65 2.81 -1.55", "Nb 3.32 -1.92 0.00", "Nb 5.05 0.94 0.00", "Nb -5.04 0.94 0.00", "S -3.26 0.03 1.55", "S -3.26 0.03 -1.55", "Nb -1.69 -4.84 0.00", "S 0.00 -5.75 1.55", "S 0.00 -5.75 -1.55", "Nb -3.31 -1.91 0.00", "S -1.61 -2.84 1.55", "S -1.61 -2.84 -1.55"], "landing_from_above": ["Hf -1.04 -0.62 2.15", "Nb -1.59 0.94 -0.10", "S -1.58 2.77 1.56", "S -1.67 2.86 -1.60", "Nb 1.66 -4.77 0.01", "Nb 0.01 -1.86 -0.11", "S 1.60 -2.75 1.56", "S 1.66 -2.87 -1.60", "Nb 1.62 0.94 -0.06", "S 3.23 0.03 1.54", "S 3.28 0.03 -1.59", "Nb 0.00 3.80 -0.02", "S 1.64 2.80 1.52", "S 1.67 2.83 -1.58", "Nb 3.29 -1.88 -0.02", "Nb 5.01 0.96 0.00", "Nb -5.03 0.96 0.00", "S -3.30 0.06 1.64", "S -3.29 0.00 -1.55", "Nb -1.68 -4.85 -0.01", "S 0.01 -5.76 1.56", "S 0.01 -5.77 -1.54", "Nb -3.32 -1.91 0.04", "S -1.60 -2.91 1.62", "S -1.65 -2.86 -1.55"], "top_of_the_path": ["Hf -0.18 -1.23 -1.26", "Nb -1.65 1.10 0.11", "S -1.73 2.96 1.61", "S -1.57 2.80 -1.58", "Nb 1.68 -5.16 -0.59", "Nb 0.53 -2.93 1.03", "S 2.08 -2.33 2.52", "S 1.63 -2.86 -1.25", "Nb 1.55 1.06 0.22", "S 3.37 0.22 1.69", "S 3.05 -0.06 -1.39", "Nb -0.01 3.86 0.04", "S 1.68 2.96 1.65", "S 1.60 2.75 -1.48", "Nb 3.30 -1.84 0.34", "Nb 4.98 0.98 -0.01", "Nb -4.97 0.96 -0.07", "S -3.28 -0.02 1.52", "S -3.10 0.02 -1.62", "Nb -1.80 -4.83 -0.21", "S 0.10 -5.45 1.31", "S -0.18 -5.84 -1.90", "Nb -3.38 -1.91 -0.11", "S -1.81 -2.96 1.49", "S -1.84 -2.89 -1.83"]}, "run_times": ["relaxation with rev-vdW-DF2 in our DFT code (3 atoms): 11 s on 8 vCPUs (AMD EPYC).", "starting structures, relaxed by the learned potential PET-MAD-S 1.6 (46 atoms): 42 s on 4 vCPUs (AMD EPYC).", "rev-vdW-DF2 relaxations in our DFT code, with searches for lower electronic states, 29 runs (46 to 47 atoms): 75 to 848 s each on 16 vCPUs (AMD EPYC, AMD EPYC 9755, Intel Xeon).", "a search for resting places and paths, by the learned potential PET-MAD-S 1.6 (47 atoms): 1,038 s on 8 vCPUs (Intel Xeon).", "rev-vdW-DF2 climbing elastic band in our DFT code, with a search for lower electronic states at its top, 9 runs (47 atoms): 237 to 981 s each on 16 vCPUs (AMD EPYC, AMD EPYC 9755, Intel Xeon).", "single points in our DFT code, with searches for lower electronic states, by rev-vdW-DF2, r²SCAN+rVV10, RPBE, 4 runs (1 to 47 atoms): 48 to 1,941 s each on 16 vCPUs (AMD EPYC, AMD EPYC 9755, Intel Xeon).", "single points in our DFT code, with searches for lower electronic states, by rev-vdW-DF2 (46 atoms): 94 s on 16 vCPUs (AMD EPYC 9755).", "rev-vdW-DF2 relaxation of the solid metal in our DFT code (2 atoms): 20 s on 8 vCPUs (Intel Xeon)."]}